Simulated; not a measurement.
{"formula": "C14H18Br2I2N2", "space_group": "P-1", "property": "Bader charges", "method": {"name": "r²SCAN+rVV10, with Bader's analysis of the density", "program": "our DFT code", "known_error": "In our tests on over 100 crystals, our DFT code's and VASP's mean charges of an element differed by 0.01 e in the median, and by about 0.3 e at most, in perchlorates, where our DFT code's match a calculation with all the electrons."}, "notes": ["Sites are numbered by element in the order of the structure's list, and are given only where an element's atoms differ by 0.05 e or more.", "A Bader charge is not an oxidation state: in a salt it's usually smaller, and in an alloy it also counts how the atoms share the space.", "Our own script averages the atoms' charges, and gives any maximum of the density on a bond between two like atoms of a non-metal or metalloid to those atoms.", "The values leave out spin–orbit coupling.", "The remaining notes are on the crystal's structure and ground state.", "In a crystal of molecules, the gap in r²SCAN+rVV10 was typically 35 to 45% narrower than by G₀W₀ in our tests.", "With spin–orbit coupling a gap in r²SCAN+rVV10 is usually too narrow, so it needn't be nearer the real one than the gap without."], "structure": {"cell": {"a": 7.444, "b": 8.185, "c": 8.649, "alpha": 99.4, "beta": 102.04, "gamma": 114.75}, "sites": [["C", "2i", 0.1278, 0.7127, 0.1642], ["C", "2i", 0.1781, 0.3334, 0.3461], ["C", "2i", 0.1703, 0.8715, 0.3028], ["C", "2i", 0.1978, 0.1717, 0.3896], ["C", "2i", 0.238, 0.8732, 0.4657], ["C", "2i", 0.2692, 0.1784, 0.5535], ["C", "2i", 0.2869, 0.0272, 0.5924], ["H", "2i", 0.035, 0.3576, 0.9122], ["H", "2i", 0.017, 0.2944, 0.2809], ["H", "2i", 0.162, 0.6105, 0.212], ["H", "2i", 0.2227, 0.7622, 0.0842], ["H", "2i", 0.2325, 0.4462, 0.4583], ["H", "2i", 0.2708, 0.3837, 0.265], ["H", "2i", 0.2546, 0.7543, 0.4914], ["H", "2i", 0.3079, 0.3025, 0.6482], ["H", "2i", 0.3399, 0.03, 0.7202], ["N", "2i", 0.1473, 0.0184, 0.2686], ["I", "1a", 0, 0, 0], ["I", "1e", 0.5, 0.5, 0], ["Br", "2i", 0.3702, 0.6833, 0.8054]], "relaxed_in": "r²SCAN+rVV10", "starting_structure": "a measured one from the Crystallography Open Database"}, "values": {"mean_charges_e": {"C": 0.13, "H": 0.06, "N": -1.31, "I": 0.3, "Br": -0.47}, "charges_of_unlike_sites_e": {"C1": -0.03, "C2": -0.04, "C3": 0.5, "C4": 0.51, "C5": 0.0, "C6": -0.01, "C7": -0.04, "H1": 0.06, "H2": 0.06, "H3": 0.03, "H4": 0.07, "H5": 0.05, "H6": 0.05, "H7": 0.08, "H8": 0.09, "H9": 0.09, "I1": 0.45, "I2": 0.16}, "mean_basin_volumes_Å3": {"C": 10.2, "H": 6.6, "N": 12.8, "I": 39.1, "Br": 40.3}}, "ground_state": {"method": "r²SCAN+rVV10", "program": "our DFT code", "energy_above_hull_meV_per_atom": 171, "magnetic_order": "none"}, "run_times": {"this_property": ["Our DFT code, r²SCAN+rVV10 single point with Bader charges (38 atoms, 100 k-points): 26 s on 16 vCPUs (AMD EPYC)."]}}